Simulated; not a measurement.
{"defect": "a dangling bond on Si, backed by two Si and one O", "passivant": "F", "place": "0.4 Å into the Si from interface 4, the lower (001) face of Si under SiO₂", "stack": "HfO₂/nitrided SiO₂ on Si(001)", "series": ["one dangling bond's passivants (at H116, a dangling bond on Si, backed by two Si and one O) in a stack of HfO₂/nitrided SiO₂ on Si(001), by the passivant", "F on the dangling bonds in a stack of HfO₂/nitrided SiO₂ on Si(001)"], "model": "The clean cell has 291 atoms and is 10.9 × 10.9 Å in the plane. It repeats 16 Å of Si, 6 Å of amorphous SiO₂, 11 Å of amorphous HfO₂ and 6 Å of amorphous SiO₂, with no vacuum. The cell is a periodic stack of 16 Å of Si(001), at its own r²SCAN lattice in the plane, and 11 Å of amorphous HfO₂, of about 9.5 g/cm³, with 6 Å of amorphous SiO₂ between them on each side. Each SiO₂ layer was melted with four N atoms (3.4×10¹⁴ cm⁻²) among its 14 Si, and all ended within about 2 Å of the HfO₂, bonded to both Si and Hf. The band edges are taken as the pure oxides'. The channel's two faces have 24 Si–O and 4 Si–H bonds, and 2 Si–Si between their own atoms. The film has just enough oxygen to close every shell. The learned potentials NEP89 and PET-MAD melted the film and cooled it over about 160 ps, with restraints that kept the faces' chosen bonds, the layers and a small dipole, and kept it from crystallising. It was chosen from several such quenches for a clean gap and a weak field in the channel, in r²SCAN. r²SCAN made and undid 72 defects in it, to let it settle, and relaxed its atoms and its period. A real interface has many local structures, and this is only one model.", "method": "Plane-wave PAW DFT in our DFT code, with waves that fade out about a cutoff of 510 eV and end at 561, the one k-point (¼, ¼, ¼) and 0.01 eV of Gaussian smearing. The meta-GGA r²SCAN and the screened hybrid HSE06 each relaxed all the atoms, at a fixed lattice. The learned potential PET-MAD, which knows no charge, relaxed 10 starts of the bare defect and 40 with the passivant, and proposed their forms. Rough neutral single points, and then the relaxed states' orbitals, suggested which charges could be stable with the Fermi level between about -1.6 and 2.7 eV on HSE06's scale below. No charge past ±4 was tried, nor past ±2 in a cell that differs from the clean one only by an O atom or an added H. r²SCAN relaxed the likeliest forms, and any that were built by rule, with the charge +1, 0 or −1 when bare and 0 with the passivant. In each charge that the passivated one held, it also relaxed any new form among the lowest two that another learned potential found from those forms and 32 or more distortions. For the passivated defect that search had two rounds, whose starts and forms are counted together, repeats included. The second had more and other distortions, and handed up to twice as many forms to r²SCAN. HSE06 relaxed the lowest of them, and further starts. Each charge's lowest state was then solved again with a free spin and a search for lower electronic states. A charge counts only if it stays at the defect, and its periodic images are removed by this study's own solution of Komsa and Pasquarello's model for layered dielectrics. The single points are only of the charges that HSE06 holds. So small a cell can't show a shallow level. A layer's band edges are calculated apart, in the same functional on a k-mesh, and lined up by the potential at its inner atoms. They are the bulk material's, and lack a thin layer's confinement, though a monolayer's are those of the lone sheet. A crystal's have r²SCAN's shift from spin–orbit coupling, which nothing else has, and a glass's lie in the tails of its bands. No energy has vibrations or temperature.", "known_errors": "Against 10 measured activation energies of H₂'s reaction with dangling bonds and of the H's loss, with zero-point terms, HSE06 was 0.35 eV off on average (16% of their size). That missed our marks, but beat predicting no change between like cases. The others' mean misses were: HISS 0.36 eV (17%), r²SCAN 0.39 eV (18%). At the Si and Ge of a channel, its barriers counted from H₂ in the gas were on average 0.33 eV too low (21%), and its energies to free an H atom 0.48 eV too high (18%). Some of the measured barriers count from H₂ dissolved in the oxide, which could move that first error by 0.1 eV (6%) either way. Those are all in Si, SiGe, SiC or SiO₂, and no other material's, passivant's or step's energy was checked. r²SCAN's anharmonic X–H stretches were on average 2.6% from 12 measured ones, some of them on free surfaces. That failed our check, as it did no better between like cases than predicting no change. Against 10 measured levels of dangling bonds at Si and SiC under SiO₂, HSE06 was 0.58 eV off on average (28% of the gap). That failed our check, as it did no better between like cases than predicting no change. On Si its +1/0 levels were on average 0.31 eV too low (28%), and its 0/−1 levels 0.13 eV too high (12%). On SiC those of a C adatom over a second-layer C, which may not be the measured centre, were 2.01 eV too high (62%). Against 46 measured levels of main-group defects in bulk crystals, placed in the middle of such stacks' channels, HSE06 gave a value for 43, and was 0.13 eV off on average (7% of the gap). That missed our marks, but beat predicting no change between like cases. Against 24 measured levels of transition metals placed likewise, HSE06 was 0.18 eV off on average (13% of the gap). That passed our check. Against 9 measured levels in insulators, which are less surely assigned, HSE06 gave a value for 7, and was 0.54 eV off on average (8% of the insulator's calculated gap), mostly too low. That missed our marks, but beat predicting no change between like cases. Against 36 measured valence offsets at insulators, HSE06 was 0.73 eV off on average (36% of their size), mostly too low. That missed our marks, but beat predicting no change between like cases. HSE06's isotropic hyperfine couplings were a median of 22% from 9 measured ones. That missed our marks, but beat predicting no change between like cases. A 4×4 k-mesh moved r²SCAN's formation energies of seven defects by up to 0.03 eV (about 1%) in a stack on Si that is 12 Å wide, and a Si vacancy's by 0.18 eV (about 5%) in one of 11 Å. The search for forms had one round unless the method says two, and it can miss a lower one, above all in a glass. After one round, a harder search put some charge over 0.1 eV lower in r²SCAN in 18 of 70 random defects, by 0.55 eV on average (19% of those formation energies) and up to 1.3. After two, a third round did so in 8 of 50 others, by 0.47 eV on average (23% of those formation energies) and up to 1.0. A state with fewer than two unpaired electrons had our DFT code's light search for lower electronic states, and its standard one lowered none of 180 such states. In 139 defects, VASP's r²SCAN levels on the same structures differed by 0.02 eV on average (0.8% of the first layer's HSE06 gap). In 73 cases drawn at random, a wider search from another seed found a passivated form over 0.1 eV lower in r²SCAN for 21, by up to 3.44 eV (74% of its binding energy). In 69 cases, VASP's r²SCAN binding energy on the same structures differed by 0.03 eV on average (0.5%).", "notes": ["The stack was built round an H atom at this site, so a larger passivant may have less room than one that was there as the insulator grew.", "In each charge the search preferred forms in which the passivant stays as a cap on that atom. One with other bonds can be lower.", "The lone interstitial: In HSE06's charge +1 it brings the new bonds Si52–F292 and Si63–F292. In HSE06's charge −1 it brings the new bond Si63–F292.", "With the passivant: No other charge was run, as no form had an orbital at the defect that could take one in that range. This cell can't show a shallow level.", "With the passivant: The defect may have further levels in its own layer's wider gap, since a charge whose orbital lies in the bands of Si can't be kept on it here."], "conventions": "Edges, levels and orbitals count from each functional's own valence edge of Si, where that layer comes nearest to the bare defect, though a lone interstitial inside that layer counts from the edge at its own place. A built-in field makes that edge vary with depth, which moves any energy that changes the charge. A binding energy is what it takes to remove the passivant, and a reaction energy is negative where passivation gives energy off. An energy at an edge or at mid-gap has the Fermi level there in Si, and each defect in its lowest held charge. Atoms keep their numbers in the clean stack, added ones follow those, and z runs across the layers. Each near atom is at its periodic image nearest the defect, so a bond may cross the cell's edge. An IAO charge is an atom's charge in our DFT code's intrinsic atomic orbitals.", "band_edges_eV": {"HSE06": {"Si": {"valence": 0.0, "conduction": 1.13}, "amorphous HfO₂": {"valence": -3.14, "conduction": 2.42}, "amorphous SiO₂": {"valence": -3.95, "conduction": 3.52}}, "HISS": {"Si": {"valence": 0.0, "conduction": 1.41}, "amorphous HfO₂": {"valence": -3.52, "conduction": 2.83}, "amorphous SiO₂": {"valence": -4.47, "conduction": 4.08}}, "TASK": {"Si": {"valence": 0.0, "conduction": 1.0}, "amorphous HfO₂": {"valence": -2.89, "conduction": 2.43}, "amorphous SiO₂": {"valence": -3.73, "conduction": 4.77}}, "r²SCAN": {"Si": {"valence": 0.0, "conduction": 0.76}, "amorphous HfO₂": {"valence": -2.6, "conduction": 1.84}, "amorphous SiO₂": {"valence": -3.35, "conduction": 3.01}}, "G₀W₀ from HSE06, in the bulk crystal, on HSE06's scale, with no like correction to the defect's levels": {"known_error": "G₀W₀'s edges aren't shown to be better than the hybrids'. It has no vertex terms or vibrations, its gap of Si is 1.41 eV, or 26% over the 1.12 measured at room temperature, and a start from r²SCAN made seven crystals' gaps 6 to 15% narrower.", "Si": {"valence": -0.55, "conduction": 0.86}}}, "binding_energy_eV": {"against a free F atom": {"with both in charge 0": {"HSE06": 6.19, "HISS": 6.31, "r²SCAN": 6.32}, "at the valence edge": {"HSE06": 5.95, "HISS": 5.97, "r²SCAN": 6.32}, "at mid-gap": {"HSE06": 6.19, "HISS": 6.31, "r²SCAN": 6.32}, "at the conduction edge": {"HSE06": 6.15, "HISS": 6.31, "r²SCAN": 6.32}}, "against interstitial F, as found at one place 6.5 Å into the Si": {"at the valence edge, where HSE06 gives that the charge +1": {"HSE06": 2.66, "r²SCAN": 3.04}, "at mid-gap, where HSE06 gives that the charge +1": {"HSE06": 3.47, "r²SCAN": 3.42}, "at the conduction edge, where HSE06 gives that the charge −1": {"HSE06": 3.47, "r²SCAN": 3.53}}}, "reaction_energy_at_mid-gap_eV": {"exchanging atoms with F₂ molecules": {"HSE06": -5.41, "HISS": -5.66, "r²SCAN": -5.47}, "from HF, giving off 1/2 H₂": {"HSE06": -2.51, "HISS": -2.62, "r²SCAN": -2.65}}, "effect on the gap of Si": {"bare, it has a deep level in the gap; with the passivant, it is neutral across the gap": ["HSE06", "HISS"], "bare, it is neutral across the gap; with the passivant, it is neutral across the gap": ["r²SCAN"]}, "lowest_held_charges_as_the_Fermi_level_rises_through_that_gap": {"bare": {"HSE06": ["+1", "0", "−1"], "HISS": ["+1", "0"], "TASK": ["0", "−1"], "r²SCAN": ["0"]}, "passivated": {"HSE06": ["0"], "HISS": ["0"], "r²SCAN": ["0"]}}, "charge_transition_levels_eV": {"bare": {"+1/0": {"HSE06": 0.24, "HISS": 0.34, "TASK": -0.15, "r²SCAN": -0.03}, "0/−1": {"HSE06": 1.09, "HISS": 1.45, "TASK": 0.84, "r²SCAN": 0.84}}, "passivated": "No deep level was found."}, "agreement_of_the_functionals": {"spread_of_the_binding_energy_at_mid-gap": "0.13 eV, or 2% of HSE06's binding energy", "all_give_the_reaction_with_the_elements_one_sign": true, "all_give_one_effect_on_the_gap": false}, "bare_at_mid-gap_in_HSE06": [{"charge": "0", "net_spin_moment_mu_B": 1, "atoms": [{"atom": "Si6", "bonds_angstrom": {"O109": 1.657, "Si16": 2.355, "Si9": 2.355}, "bond_angles_degrees": [108.6, 109.2, 110.5], "iao_charge": 0.53, "iao_charge_in_the_clean_stack": 0.69}], "largest_move_of_a_host_atom_angstrom": {"within 5 Å": 0.03, "beyond": 0.01}, "hirshfeld_spins": {"Si6": 0.59}, "hyperfine_couplings_MHz": [{"atom": "Si6", "isotope": "Si-29", "isotropic": -480.9, "principal_values": [-609.5, -418.4, -414.8]}, {"atom": "O109", "isotope": "O-17", "isotropic": -40.1, "principal_values": [-56.5, -32.3, -31.4]}, {"atom": "Si9", "isotope": "Si-29", "isotropic": -37.1, "principal_values": [-50.5, -31.2, -29.6]}, {"atom": "Si16", "isotope": "Si-29", "isotropic": -34.4, "principal_values": [-47.0, -28.8, -27.3]}], "localised_orbitals": [{"eV": -0.18, "spin": "up", "filling": 1.0, "share_on_the_near_atoms": 0.73, "largest_shares": {"Si6": 0.39, "Si9": 0.07, "Si16": 0.07}}], "included_correction_for_periodic_images_eV": 0.0}], "passivated_in_HSE06": [{"charge": "0", "net_spin_moment_mu_B": 0, "atoms": [{"atom": "F292", "bonds_angstrom": {"Si6": 1.596}, "iao_charge": -0.54}, {"atom": "Si6", "bonds_angstrom": {"F292": 1.596, "O109": 1.638, "Si16": 2.351, "Si9": 2.354}, "bond_angles_degrees": [105.7, 108.9, 110.1, 110.3, 110.8, 110.9], "iao_charge": 1.15, "iao_charge_in_the_clean_stack": 0.69}], "new_bonds_angstrom": {"Si6–F292": 1.6}, "largest_move_of_a_host_atom_angstrom": {"within 5 Å": 0.06, "beyond": 0.02}, "included_correction_for_periodic_images_eV": 0.0, "near_atoms_angstrom": {"Si6": [0.27, 0.28, 0.7], "F292": [-0.27, -0.28, -0.7], "O109": [1.41, 1.39, 0.33], "Si9": [1.27, -1.46, 1.93], "Si16": [-1.47, 1.25, 1.94], "Si3": [2.41, 2.45, 1.1], "O257": [-0.09, -2.94, -2.14], "O111": [2.26, -2.89, -0.94], "Si1": [2.87, -2.49, 0.53], "Si7": [-2.68, 2.75, 0.61], "O117": [-3.25, 2.13, -0.8], "Si234": [1.49, -2.84, -2.34], "O241": [1.77, -1.58, -3.31], "Si21": [-2.84, -0.18, 3.21], "Si24": [-0.23, 2.62, 3.41], "Si17": [2.53, -0.21, 3.5], "Si22": [-0.14, -2.85, 3.25], "O115": [-2.45, -3.53, -0.96], "O119": [-0.55, -1.05, -4.44]}}], "run_times": ["r²SCAN relaxation in our DFT code, 27 runs (290 to 292 atoms): 199 to 1,780 s each on 16 vCPUs (AMD EPYC, AMD EPYC 9755, AMD EPYC 9R45, Intel Xeon, Intel Xeon 6975P-C).", "search of the defect's forms with the learned potential PET-MAD, 5 runs (290 to 292 atoms): 162 to 443 s each on 16 vCPUs (AMD EPYC, Intel Xeon).", "r²SCAN single point with a search for lower states in our DFT code, 7 runs (290 to 292 atoms): 288 to 1,198 s each on 32 vCPUs (AMD EPYC, Intel Xeon).", "r²SCAN rough single points on the proposed forms in our DFT code, 9 runs (290 to 292 atoms): 123 to 557 s each on 16 vCPUs (AMD EPYC, Intel Xeon, Intel Xeon 6975P-C).", "HSE06 relaxation in our DFT code, 5 runs (291 to 292 atoms): 481 to 1,941 s each on 32 vCPUs (AMD EPYC, Intel Xeon).", "HSE06 single point with a search for lower states in our DFT code, 4 runs (290 to 291 atoms): 71 to 77 s each on one H200.", "HSE06 relaxation in our DFT code, 3 runs (290 atoms): 22 to 47 s each on one H200.", "HISS single point with a search for lower states in our DFT code, 4 runs (290 to 291 atoms): 83 to 112 s each on one H200.", "TASK single point with a search for lower states in our DFT code, 4 runs (290 to 291 atoms): 261 to 622 s each on 32 vCPUs (AMD EPYC).", "relaxations with a learned potential, and not DFT, 6 runs (291 to 292 atoms): 6 to 14 s each on one shared H100.", "HSE06 relaxation in our DFT code (291 atoms): 29 s on one H100.", "HSE06 single point with a search for lower states in our DFT code, 3 runs (291 to 292 atoms): 74 to 81 s each on one H100.", "HISS single point with a search for lower states in our DFT code (291 atoms): 101 s on one H100."]}